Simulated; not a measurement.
{"material": "amorphous Nb₀.₆La₀.₄O₂.₁ on GaN", "family": "amorphous insulators on GaN and silicon carbide", "design": {"channel": "GaN", "host": "Nb", "guest": "La", "share": 0.4, "nitrogen": 0}, "what": "one cell of amorphous Nb₀.₆La₀.₄O₂.₁", "formula": "La12Nb18O63", "method": "Quenched from the melt with the learned potential PET-MAD, which also gave the vibrations, and relaxed with its cell in r²SCAN (our DFT code). The gap with vibrations is from one snapshot, so its difference from the gap at rest is noisy. A gap is at Γ. It passes over one filled level for every 20 anions, and up to as many empty ones that are spread over fewer than ten atoms. The number of empty levels that are passed over is 2 in r²SCAN, 2 in HSE06, and in dielectric-dependent PBE0 2 at rest and 1 in the snapshot. So those four gaps may not all end on the same level. With 1 empty level passed over in each, and the same filled ones, the gaps would be 3.73, 4.77, 5.44 and 5.29 eV. Our DFT code is version 0.2.0, and VASP is version 6.6.1, in our patched build r10. PET-MAD gives forces in two ways, as the gradient of its energy and by a quicker direct prediction, which needn't agree with it. This cell was quenched with the gradient, and the glasses in the method's own check against measurements with the direct forces. The optical permittivity is from r²SCAN in VASP.", "check_against_measurements": {"summary": "Barriers for holes were compared with 18 photoemission values from three groups, mostly of simple oxides on GaN. A change of insulator within one group's values was 0.63 eV off, against 1.03 eV for predicting no change, but among the metal oxides alone it was hardly better than predicting no change. Barriers for electrons failed the same check (1.6 eV off, no better than no change), and oxynitrides, the interface's own dipole and the other properties are unchecked.", "properties": {"barrier for holes": {"bar": "missed, with an error in a change of 0.63 eV, where 0.5 was allowed and predicting no change gives 1.03", "least_change_taken_as_resolved": "0.65 eV"}}, "failed": {"barrier for electrons": "an error in a change of 1.63 eV, against a bar of 0.50 and 1.60 for predicting no change"}}, "known_limit": "Against 12 measured cases on GaN and SiC, ten of this method's conduction edges were within about 0.8 eV, as often high as low. MgO's was about 3 eV too low, and that of an oxide of Al and Ti 1.5 eV too high. So a change in the barrier for electrons between insulators was no better than predicting none.", "caveats": ["By our own rule, a cell is partly crystallised if its cations' strongest Bragg peak is over half a perfect crystal's. Glassy ones have 0.15 to 0.4 of it, and some lie between.", "The hybrid's gaps of these glasses can miss those of real films by about 2 eV either way. Silica's is 9.9 eV against a measured 8.9 (Afanas'ev and Stesmans, 2000), and MgO's barriers on GaN are 2.3 eV for holes and 0.1 for electrons, against a measured 1.2 and 2.8 (Supardan and colleagues, 2019)."], "quench_ps": 13.8, "partly_crystallised": false, "density_g_cm3": 5.118, "optical_permittivity_zz": 4.181, "gap_ev": {"r2scan": 3.811, "hse06": 4.854, "dielectric_dependent_pbe0": 5.524, "dielectric_dependent_pbe0_with_vibrations": 5.289}, "cations": {"La": {"anions_around": 7.25, "median_bond_angstrom": 2.503}, "Nb": {"anions_around": 5.444, "median_bond_angstrom": 1.952}}, "largest_force_left_ev_angstrom": 0.04, "structure_from_learned_potential": {"lattice_angstrom": [[11.28, 0.0, 0.0], [0.0, 11.28, 0.0], [0.0, 0.0, 11.28]], "sites_fractional": [["Nb", 0.9378, 0.2467, 0.7057], ["La", 0.8885, 0.8252, 0.076], ["O", 0.4106, 0.7958, 0.9534], ["La", 0.8597, 0.5082, 0.2036], ["O", 0.7358, 0.4711, 0.5236], ["O", 0.129, 0.19, 0.0684], ["O", 0.5508, 0.1788, 0.2025], ["Nb", 0.1024, 0.2204, 0.474], ["O", 0.4787, 0.5207, 0.5815], ["O", 0.0933, 0.5116, 0.2023], ["O", 0.7256, 0.5008, 0.8079], ["O", 0.3062, 0.0271, 0.7382], ["La", 0.5693, 0.337, 0.6324], ["O", 0.2195, 0.7632, 0.2533], ["O", 0.1688, 0.4185, 0.9719], ["O", 0.0211, 0.9822, 0.1297], ["O", 0.403, 0.769, 0.7292], ["O", 0.6925, 0.4027, 0.2797], ["O", 0.3982, 0.9559, 0.5064], ["O", 0.0723, 0.7385, 0.4471], ["La", 0.2141, 0.8415, 0.8133], ["O", 0.9177, 0.6331, 0.6178], ["Nb", 0.5372, 0.833, 0.8241], ["O", 0.2561, 0.0135, 0.2388], ["Nb", 0.3659, 0.465, 0.9765], ["O", 0.9283, 0.2662, 0.8713], ["Nb", 0.3343, 0.7632, 0.0988], ["O", 0.5542, 0.9805, 0.8775], ["O", 0.0708, 0.8895, 0.6414], ["O", 0.9908, 0.7999, 0.8761], ["La", 0.2826, 0.5502, 0.6255], ["Nb", 0.2843, 0.3934, 0.3584], ["Nb", 0.3749, 0.1129, 0.6188], ["Nb", 0.9412, 0.9524, 0.8064], ["O", 0.2966, 0.7477, 0.5336], ["O", 0.9628, 0.5228, 0.4001], ["Nb", 0.7334, 0.3086, 0.8825], ["O", 0.3589, 0.2613, 0.6882], ["O", 0.3087, 0.0618, 0.9875], ["Nb", 0.683, 0.5679, 0.9465], ["Nb", 0.1847, 0.0222, 0.0983], ["Nb", 0.1085, 0.6538, 0.3062], ["O", 0.8299, 0.625, 0.0137], ["O", 0.5765, 0.3003, 0.8466], ["O", 0.1551, 0.6477, 0.7635], ["La", 0.9845, 0.5878, 0.8279], ["O", 0.7215, 0.1778, 0.9786], ["O", 0.8879, 0.0842, 0.6907], ["O", 0.8054, 0.1667, 0.2542], ["O", 0.8663, 0.877, 0.46], ["O", 0.3542, 0.501, 0.8254], ["Nb", 0.4483, 0.808, 0.5561], ["Nb", 0.1297, 0.3633, 0.1236], ["O", 0.5387, 0.1168, 0.6286], ["O", 0.7636, 0.2847, 0.7074], ["O", 0.5888, 0.8609, 0.6598], ["O", 0.1375, 0.2855, 0.3183], ["O", 0.4637, 0.803, 0.1983], ["O", 0.2927, 0.3813, 0.1828], ["La", 0.5101, 0.1402, 0.0093], ["O", 0.6977, 0.6747, 0.2729], ["Nb", 0.9479, 0.7992, 0.5706], ["Nb", 0.6687, 0.2373, 0.3009], ["O", 0.0455, 0.0776, 0.4328], ["O", 0.6391, 0.941, 0.3798], ["O", 0.5265, 0.5274, 0.0034], ["O", 0.6616, 0.2109, 0.4629], ["O", 0.8415, 0.8587, 0.6929], ["O", 0.2018, 0.8531, 0.038], ["O", 0.7409, 0.415, 0.0188], ["O", 0.5284, 0.7373, 0.4312], ["O", 0.3764, 0.3013, 0.9705], ["Nb", 0.896, 0.4751, 0.541], ["La", 0.718, 0.0138, 0.5545], ["La", 0.1977, 0.9272, 0.4253], ["O", 0.2581, 0.1362, 0.4917], ["O", 0.4406, 0.3641, 0.3919], ["O", 0.7045, 0.8894, 0.1439], ["O", 0.9741, 0.7016, 0.222], ["O", 0.9612, 0.345, 0.1268], ["O", 0.3066, 0.6058, 0.0744], ["O", 0.0844, 0.0259, 0.8587], ["La", 0.2171, 0.2022, 0.8544], ["La", 0.5708, 0.5393, 0.3963], ["O", 0.9673, 0.429, 0.697], ["La", 0.9064, 0.1493, 0.0791], ["O", 0.2097, 0.3747, 0.5125], ["Nb", 0.6221, 0.8249, 0.2678], ["O", 0.2619, 0.5557, 0.3722], ["O", 0.6489, 0.7304, 0.8929], ["O", 0.9441, 0.2995, 0.5189], ["O", 0.0981, 0.2126, 0.6662], ["O", 0.8489, 0.9838, 0.934]]}, "structure_after_r2scan": {"lattice_angstrom": [[11.272, -0.382, 0.236], [-0.382, 11.551, -0.09], [0.236, -0.09, 10.851]], "sites_fractional": [["Nb", 0.9404, 0.2523, 0.7056], ["La", 0.8742, 0.8122, 0.0782], ["O", 0.4053, 0.8137, 0.9323], ["La", 0.8625, 0.4937, 0.1902], ["O", 0.7443, 0.4535, 0.5337], ["O", 0.1233, 0.1765, 0.0794], ["O", 0.5264, 0.1757, 0.2145], ["Nb", 0.1253, 0.2209, 0.4731], ["O", 0.4966, 0.5193, 0.59], ["O", 0.08, 0.5023, 0.1852], ["O", 0.6968, 0.513, 0.7905], ["O", 0.3161, 0.0296, 0.7026], ["La", 0.5731, 0.3584, 0.6799], ["O", 0.2186, 0.7648, 0.2438], ["O", 0.1652, 0.3892, 0.9627], ["O", 0.0127, 0.9647, 0.1455], ["O", 0.4159, 0.769, 0.7073], ["O", 0.6935, 0.3892, 0.2851], ["O", 0.4079, 0.9751, 0.4732], ["O", 0.0637, 0.745, 0.4378], ["La", 0.2259, 0.8549, 0.7927], ["O", 0.9188, 0.6331, 0.6241], ["Nb", 0.5479, 0.8292, 0.8184], ["O", 0.2566, 0.0082, 0.2205], ["Nb", 0.3624, 0.4499, 0.9831], ["O", 0.9369, 0.2657, 0.8793], ["Nb", 0.3263, 0.7687, 0.0879], ["O", 0.5809, 0.9732, 0.8735], ["O", 0.0673, 0.8936, 0.6306], ["O", 0.9821, 0.8027, 0.869], ["La", 0.3061, 0.5736, 0.6254], ["Nb", 0.2828, 0.4239, 0.3408], ["Nb", 0.4114, 0.1197, 0.5926], ["Nb", 0.9457, 0.9571, 0.8139], ["O", 0.2964, 0.7832, 0.5314], ["O", 0.9644, 0.5291, 0.3968], ["Nb", 0.7583, 0.2778, 0.9191], ["O", 0.3829, 0.2535, 0.6887], ["O", 0.305, 0.057, 0.9684], ["Nb", 0.6755, 0.5681, 0.9414], ["Nb", 0.1735, 0.0142, 0.0851], ["Nb", 0.0986, 0.653, 0.2993], ["O", 0.831, 0.6195, 0.0016], ["O", 0.6003, 0.2591, 0.8768], ["O", 0.1706, 0.6568, 0.7626], ["La", 0.9971, 0.5943, 0.8357], ["O", 0.735, 0.1692, 0.0398], ["O", 0.9001, 0.0863, 0.6991], ["O", 0.7446, 0.1458, 0.3547], ["O", 0.8589, 0.8584, 0.4528], ["O", 0.3555, 0.486, 0.8225], ["Nb", 0.4613, 0.8327, 0.5311], ["Nb", 0.1133, 0.3442, 0.1231], ["O", 0.5645, 0.0975, 0.6327], ["O", 0.7733, 0.2782, 0.7208], ["O", 0.6016, 0.858, 0.6451], ["O", 0.1457, 0.2978, 0.3093], ["O", 0.4679, 0.8215, 0.1756], ["O", 0.2841, 0.4, 0.1574], ["La", 0.5021, 0.1231, 0.0111], ["O", 0.6924, 0.6887, 0.2442], ["Nb", 0.9397, 0.7955, 0.5724], ["Nb", 0.6208, 0.243, 0.3304], ["O", 0.041, 0.0929, 0.4176], ["O", 0.6131, 0.9116, 0.4113], ["O", 0.5272, 0.5091, 0.0127], ["O", 0.5337, 0.2564, 0.4773], ["O", 0.8369, 0.8658, 0.6958], ["O", 0.195, 0.847, 0.0236], ["O", 0.7533, 0.4166, 0.0071], ["O", 0.4998, 0.7199, 0.412], ["O", 0.386, 0.2942, 0.9644], ["Nb", 0.9044, 0.4699, 0.5458], ["La", 0.7412, 0.008, 0.5565], ["La", 0.2004, 0.9325, 0.4245], ["O", 0.2659, 0.1431, 0.478], ["O", 0.4435, 0.4291, 0.3358], ["O", 0.7233, 0.9221, 0.1784], ["O", 0.9722, 0.6892, 0.204], ["O", 0.9437, 0.3127, 0.1505], ["O", 0.3113, 0.6154, 0.0564], ["O", 0.0961, 0.0218, 0.8609], ["La", 0.2271, 0.2011, 0.84], ["La", 0.598, 0.5455, 0.4089], ["O", 0.9747, 0.4351, 0.7053], ["La", 0.8804, 0.1118, 0.1769], ["O", 0.2361, 0.3808, 0.505], ["Nb", 0.6124, 0.8253, 0.2647], ["O", 0.236, 0.5724, 0.3728], ["O", 0.642, 0.7273, 0.9054], ["O", 0.9526, 0.3067, 0.5203], ["O", 0.1055, 0.2209, 0.6598], ["O", 0.8591, 0.9866, 0.9525]]}, "run_times": ["r²SCAN and HSE06 on the channel's crystal in our DFT code (4 atoms): 11 s on 16 vCPUs (Intel Xeon).", "melt and quench of the insulator on the channel with PET-MAD, 10 runs (276 atoms): 836 to 1,440 s each on 16 vCPUs (AMD EPYC, Intel Xeon).", "r²SCAN relaxation of the stack in our DFT code, 10 runs (366 atoms): 447 to 1,563 s each on 16 vCPUs (AMD EPYC, Intel Xeon).", "melt, quench and vibrations of the glass with PET-MAD, on its energy's gradient, 6 runs (93 atoms): 2,427 to 3,972 s each on 4 vCPUs (AMD EPYC).", "r²SCAN relaxation of the glass in our DFT code, 6 runs (93 atoms): 276 to 572 s each on 16 vCPUs (AMD EPYC).", "levels of the glass in our DFT code, once with HSE06 and twice with dielectric-dependent PBE0, 6 runs (93 atoms): 228 to 633 s each on 16 vCPUs (AMD EPYC, Intel Xeon)."]}